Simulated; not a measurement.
{"formula": "TlAsBr3", "space_group": "C2/m", "property": "Bader charges", "method": {"name": "r²SCAN+rVV10, with Bader's analysis of the density", "program": "our DFT code", "known_error": "In our tests on over 100 crystals, our DFT code's and VASP's mean charges of an element differed by 0.01 e in the median, and by about 0.3 e at most, in perchlorates, where our DFT code's match a calculation with all the electrons."}, "notes": ["Sites are numbered by element in the order of the structure's list, and are given only where an element's atoms differ by 0.05 e or more.", "A Bader charge is not an oxidation state: in a salt it's usually smaller, and in an alloy it also counts how the atoms share the space.", "Our own script averages the atoms' charges, and gives any maximum of the density on a bond between two like atoms of a non-metal or metalloid to those atoms.", "The values leave out spin–orbit coupling.", "The remaining notes are on the crystal's structure and ground state.", "Without spin–orbit coupling, the gap in r²SCAN+rVV10 of a halide of Tl or Pb is typically about 10% too narrow."], "values": {"mean_charges_e": {"Tl": 0.68, "As": 0.69, "Br": -0.45}, "charges_of_unlike_sites_e": {"Br1": -0.64, "Br2": -0.36}, "mean_basin_volumes_Å3": {"Tl": 32.0, "As": 24.6, "Br": 37.3}}, "structure": {"cell": {"a": 8.098, "b": 9.027, "c": 10.228, "beta": 103.32}, "sites": [["Tl", "4g", 0, 0.2279, 0], ["As", "4i", 0.4283, 0, 0.5947], ["Br", "4i", 0.2655, 0, 0.8897], ["Br", "8j", 0.097, 0.2978, 0.6966]], "relaxed_in": "r²SCAN+rVV10", "starting_structure": "a calculated one from the Alexandria database"}, "ground_state": {"method": "r²SCAN+rVV10", "program": "our DFT code", "energy_above_hull_meV_per_atom": 74, "magnetic_order": "none"}, "notes_on_the_results": {"notes": ["The basins leave out 7% of the cell, where the density is under 0.001 electrons per bohr³."]}, "run_times": {"this_property": ["Our DFT code, r²SCAN+rVV10 single point with Bader charges (10 atoms, 120 k-points): 14 s on 16 vCPUs (Intel Xeon)."]}}